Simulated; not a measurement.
{"formula": "TiCuSn", "space_group": "P6_3/mmc", "property": "relaxed structure and formation energy", "method": {"name": "r²SCAN", "program": "dft", "known_error": "On alloys and other crystals with few anions or none in our tests, it missed measured formation enthalpies by 0.05 eV per atom and volumes by 1.5% on average. Its competing phases and elements may have used any of our builds. Put on one zero, their energies agreed within 0.13 meV per atom in nine of ten, but about one magnetic run in fifty ended in another state."}, "notes": ["A learned potential took the relaxation's first steps, and DFT finished it. No distortion of lower symmetry was looked for, except any that an order of spins or orbitals brings, so the crystal may be unstable against one.", "The values with spin–orbit coupling rest on a further run, with no atom moved and the spins started along c. All the others leave it out.", "The hull is built from a list of measured and predicted phases of these elements, in the same method. Most of those were relaxed by a learned potential and then loosely by DFT, which in a few left the potential's cell as it was.", "In our tests the cohesive energies of 22 transition metals missed by 0.4 eV per atom on average, and a compound carries its elements' errors in proportion.", "The states at the Fermi level are averaged over about 0.1 eV.", "The formation energy is relative to ω-Ti (lower in r²SCAN than its usual form), fcc Cu and grey Sn.", "r²SCAN puts grey tin, the reference for Sn, about 0.1 eV per atom too far below white tin, the metal (against the real difference in Mehl et al., arXiv:2010.07168). So a metal's formation energy can be about 0.1 eV too high for each Sn atom, as our fit to measured intermetallics also finds, with a wide scatter. That changes its energy above the hull only where elemental Sn is a competing phase."], "caution": "Some of these results are doubtful; see the notes after them.", "structure": {"cell": {"a": 4.397, "c": 5.96}, "sites": [["Ti", "2a", 0, 0, 0], ["Cu", "2c", "1/3", "2/3", 0.25], ["Sn", "2d", "1/3", "2/3", 0.75]], "relaxed_in": "r²SCAN", "before_relaxation": {"source": "a calculated one from the Open Quantum Materials Database", "space_group": "Pnma", "cell": {"a": 5.97, "b": 4.422, "c": 7.65}, "sites": [["Ti", "4c", 0.0008, 0.25, 0.2464], ["Cu", "4c", 0.2318, 0.25, 0.5826], ["Sn", "4c", 0.2496, 0.25, 0.9162]]}}, "values": {"formation_energy_eV_per_atom": -0.233, "energy_above_hull_meV_per_atom": 12, "cohesive_energy_eV_per_atom": 4.18, "band_gap_eV": 0.0, "states_at_fermi_level_per_eV_per_atom": 0.36, "unenhanced_sommerfeld_coefficient_mJ_per_K2_per_mol_of_atoms": 0.84, "density_g_per_cm3": 7.66, "volume_Å3_per_atom": 16.63, "magnetic_order": "antiferromagnetic", "kind_of_order_is_decided_in_this_method": false, "net_moment_μB_per_formula_unit": 0.0, "formation_energy_with_spin_orbit_eV_per_atom": -0.233, "band_gap_with_spin_orbit_eV": 0.0, "states_at_fermi_level_with_spin_orbit_per_eV_per_atom": 0.36, "dimensions_of_bonding": 3, "is_polar": false, "nearest_neighbours_Å": {"Cu–Sn": 2.54, "Ti–Cu": 2.94}, "neighbours": {"Ti": "6 Cu at 2.94 Å, 6 Sn at 2.94 Å and 2 Ti at 2.98 Å", "Cu": "5 Sn (3 at 2.54 and 2 at 2.98 Å) and 6 Ti at 2.94 Å", "Sn": "5 Cu (3 at 2.54 and 2 at 2.98 Å) and 6 Ti at 2.94 Å"}, "shortest_distances_of_other_pairs_Å": {"Cu–Cu": 3.91, "Sn–Sn": 3.91}, "lowest_mixture_of_other_formulas": [{"formula": "Ti6Sn5", "space_group": "P6_3/mmc", "share_of_atoms": 0.458, "formation_energy_eV_per_atom": -0.397, "structure_is_from": "the Materials Project"}, {"formula": "Cu", "share_of_atoms": 0.333}, {"formula": "Ti2Sn3", "space_group": "Cmce", "share_of_atoms": 0.208, "formation_energy_eV_per_atom": -0.303, "structure_is_from": "the Materials Project"}], "energy_above_that_mixture_meV_per_atom": 12}, "notes_on_the_results": {"notes": ["The crystal's relaxation began in space group Pnma with 12 atoms in the primitive cell, and ended within 0.03 Å of the higher symmetry of space group P6_3/mmc.", "Another structure of this formula, one from the Materials Project in space group P6_3mc, lies 3 meV per atom below the crystal, which counts as a tie, and has nearly the same volume.", "The relaxed crystal is itself among the listed phases, one built by analogy with a form of ZrCuSn.", "The magnetic order is undecided, since the lowest states are too close to rank with confidence. Only some starts reach its moments, and DFT often gives such a metal moments that the real one lacks, so this one's may not be real."]}, "run_times": {"relaxation_and_ground_state": ["The learned potential PET-MAD, first guess at the structure, which DFT may not use (12 atoms): 12 s on 4 vCPUs (AMD EPYC).", "r²SCAN single point, 11 runs (12 atoms): from 9 s (54 k-points, spin-polarised) to 30 s (160 k-points, spin-polarised, light settings) on 4 vCPUs (AMD EPYC), summing to 2.9 min.", "r²SCAN single point, 11 runs: from 7 s (12 atoms, 450 k-points) to 88 s (24 atoms, 96 k-points, spin-polarised, light settings) on 16 vCPUs, summing to 5.5 min.", "r²SCAN relaxation, 4 runs (12 atoms): from 10 s (200 k-points, 4 steps) to 81 s (200 k-points, spin-polarised, 6 steps) on 16 vCPUs, summing to 2.8 min.", "r²SCAN single point with band energies (12 atoms, 450 k-points, bands at 212 k-points, spin-polarised): 54 s on 16 vCPUs (Intel Xeon).", "r²SCAN single point with density of states (12 atoms, 108 k-points, 864-point k-mesh for the density of states, spin-polarised): 13 s on 16 vCPUs (AMD EPYC).", "r²SCAN+SOC single point with density of states (12 atoms, 108 k-points, 864-point k-mesh for the density of states): 74 s on 16 vCPUs (Intel Xeon).", "Together these used 3.1 vCPU-hours."]}}